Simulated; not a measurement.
{"material": "amorphous SiO₂/largely crystalline HfO₂ with an oxide layer of 75% Ge and 25% Y", "family": "dipole layers between amorphous silica and largely crystalline hafnia", "design": {"dopant": "Ge", "codopant": "Y", "share": 25}, "added_cations_1e14_per_cm2": {"Ge": 5.44, "Y": 1.81}, "method": "Learned potentials made this structure. NEP89 quenched the two films, and PET-MAD relaxed them, and then, with every mass set to 25 u, melted the middle of the stack at 5000 K, held it at 3200 K for 4.5 ps, cooled it to 1400 K in 9 ps and then to 100 K, and relaxed it. r²SCAN at 500 eV (PAW, Γ point, dipole correction) then relaxed it for up to 12 steps, towards 0.12 eV/Å. Atoms tagged 0 stayed where the potentials put them, and those tagged 2 moved as one body. The undoped stacks' and crystalline oxides' values were calculated beforehand in the DFT code, with the same PAW files. A threshold shift is the vacuum step of a blank, which is the same stack with a layer of HfO₂, less this stack's.", "check_against_measurements": "This method missed its check: for six elements, differences between mean shifts were 0.32 V off, where 0.25 was allowed and predicting no change gives 0.44. That supports a large change's direction, and not its size. The other quantities are unchecked. No measured shift was compared for Ge. Measured with Y alone, in other stacks: −0.14 V for 0.1 nm of its oxide, and −0.22 V for 0.7 nm (Zheng et al., IEEE Transactions on Electron Devices, 2022).", "limits": "There is no silicon channel, gate metal or fixed charge, and the layer was put at the interface by hand. The potentials have no explicit long-range electrostatics. PET-MAD's energies favour large dipoles more than r²SCAN's do, so it probably exaggerates differences between layers. The slab's free faces can set its gap. The melt's height is fixed by an assumed volume for each oxide, which the added thickness mostly repeats.", "note": "This is one small glass. Its step scatters from glass to glass by 0.6 to 1.2 V, depending on the layer, so only the mean of many is a prediction. A state's shares are as the DFT code divides it among the atoms, and another division would give other shares.", "zero_of_the_shifts": "The blank only adds HfO₂ to HfO₂, which should shift nothing, yet its vacuum step lies 0.26 ± 0.05 V from that of the stack with no layer, for an unknown cause. So the zero of these shifts is unsure by about that much, and those from the blank were mostly more negative than the measured ones. This layer's mean shift is negative from the blank and positive from the stack with no layer, so the calculation doesn't show which way it moves a threshold.", "threshold_shift_of_all_cells_V": {"mean": -0.084, "standard_error": 0.071, "cells": 126, "mean_from_the_stack_with_no_layer": 0.177}, "r2SCAN": {"vacuum_step_hafnia_less_silica_eV": -1.853, "slab_gap_eV": 3.047, "highest_filled_state_shares": {"O": 0.94, "Si": 0.0, "Hf": 0.01, "Ge": 0.05, "Y": 0.0}, "lowest_empty_state_shares": {"O": 0.54, "Si": 0.01, "Hf": 0.22, "Ge": 0.22, "Y": 0.01}, "threshold_shift_V": -0.07, "largest_force_left_eV_per_angstrom": 0.384, "dopants": {"Ge": {"effective_coordination_number": 4.27, "oxygen_bond_angstrom": 1.798, "share_of_its_oxygens_on_Si": 0.09, "share_of_its_oxygens_on_Hf": 0.74}, "Y": {"effective_coordination_number": 6.04, "oxygen_bond_angstrom": 2.288, "share_of_its_oxygens_on_Si": 0.21, "share_of_its_oxygens_on_Hf": 0.79}}, "Si_O_Si_bridges": 46, "oxygens_on_one_Si": 4, "O_O_bonds": 0}, "structure_from_the_learned_potentials": {"cell_angstrom": [10.5, 10.5, 29.0], "elements": "O O O O O Si O Si O O O O Si O Si O Si O Si O O O O Si O Si Si Si O Si O O O Si O Si Si O Si Si O O Si O O Si O Si O O O O O O O Si Si O O O O Si O O O O O O Si O O Si O O O O Hf O Hf Hf Hf Hf O O O O O O O Hf O O O O O O Hf O Hf Hf O O O O O O Hf O O O O Hf O Hf O O O Hf O Hf O O O O Hf O O O O O Hf Hf Hf O O Hf Hf O O Hf O Hf Hf Hf O O Ge O O O O O Ge Y O O O Ge Ge Y O Ge O O O Ge O", "tags": "11101000101010011001111111101001000111111101001000110011101000000100001011211122222121222121112122121111212211212121222222112212221211111211211211111111111111111111111", "positions_angstrom": [[4.745, 1.684, 10.298], [2.528, 7.742, 9.864], [5.268, 5.742, 11.407], [7.817, 4.798, 7.943], [10.155, 3.823, 12.13], [1.522, 1.25, 6.192], [5.402, 3.393, 7.686], [4.64, 0.647, 6.323], [6.085, 9.537, 12.67], [2.52, 8.545, 5.372], [3.919, 4.48, 9.71], [1.077, 5.396, 6.673], [4.459, 0.354, 9.384], [9.558, 6.74, 7.904], [8.636, 4.002, 6.786], [9.368, 0.898, 8.993], [2.452, 7.406, 11.457], [3.071, 0.876, 6.078], [10.462, 2.067, 8.545], [3.635, 8.308, 12.193], [7.487, 7.824, 15.104], [7.291, 6.492, 9.584], [3.782, 0.436, 12.288], [9.263, 5.063, 11.718], [9.398, 1.44, 11.55], [0.06, 9.069, 12.341], [4.64, 9.541, 11.89], [1.106, 8.886, 6.089], [7.641, 4.837, 11.641], [4.436, 5.568, 5.691], [0.708, 10.421, 5.629], [0.55, 2.67, 9.931], [4.964, 9.688, 5.689], [10.241, 6.297, 6.484], [1.336, 2.779, 5.586], [7.527, 8.979, 12.043], [3.949, 4.828, 11.277], [7.856, 9.905, 10.728], [4.558, 1.896, 11.912], [9.241, 0.238, 10.475], [2.734, 5.817, 11.685], [9.601, 5.455, 10.143], [2.011, 4.146, 6.219], [10.464, 9.715, 10.83], [1.316, 8.785, 7.716], [4.153, 4.334, 8.171], [1.414, 1.949, 12.463], [5.995, 3.208, 6.162], [0.04, 7.7, 5.706], [4.352, 5.691, 7.312], [9.418, 6.081, 12.981], [4.25, 0.057, 14.964], [7.597, 3.036, 6.056], [9.241, 5.176, 5.817], [2.941, 10.293, 9.166], [0.22, 2.427, 11.549], [6.789, 6.107, 11.084], [9.753, 3.099, 7.528], [7.117, 7.434, 11.913], [5.626, 4.54, 5.297], [3.855, 8.33, 7.611], [4.02, 8.399, 5.981], [4.667, 7.1, 5.245], [5.421, 1.825, 5.557], [1.115, 1.322, 7.737], [5.057, 9.634, 10.311], [2.792, 3.655, 7.572], [5.012, 0.698, 7.907], [2.661, 8.774, 8.633], [3.067, 4.83, 5.177], [3.966, 3.403, 12.064], [8.626, 5.834, 8.872], [2.303, 7.039, 16.479], [5.57, 0.43, 20.09], [2.226, 2.068, 23.822], [3.601, 10.367, 17.884], [2.184, 6.865, 18.542], [7.712, 5.786, 18.144], [7.476, 8.465, 23.395], [2.224, 5.879, 22.3], [0.476, 8.466, 23.398], [0.476, 3.215, 23.397], [7.476, 6.992, 22.007], [8.968, 8.879, 12.816], [0.475, 9.717, 21.813], [3.255, 4.462, 15.072], [0.476, 1.744, 22.007], [5.727, 7.32, 23.821], [0.476, 4.467, 21.814], [9.312, 6.965, 18.53], [9.224, 9.759, 23.768], [7.752, 4.75, 15.454], [2.314, 5.519, 20.172], [9.283, 9.89, 16.387], [9.225, 2.068, 23.821], [0.521, 0.635, 18.23], [3.976, 8.465, 23.398], [7.475, 1.742, 22.007], [3.821, 8.932, 16.326], [5.725, 5.879, 22.299], [0.497, 8.341, 18.074], [9.355, 3.131, 19.253], [5.685, 5.554, 19.99], [0.995, 7.735, 12.064], [2.225, 7.318, 23.823], [2.041, 3.156, 19.218], [5.724, 0.63, 22.297], [9.225, 7.318, 23.822], [5.833, 8.434, 19.794], [3.875, 7.99, 18.251], [3.973, 4.465, 21.816], [0.538, 9.68, 19.745], [7.475, 9.716, 21.811], [8.681, 6.354, 14.766], [3.974, 9.715, 21.814], [4.31, 2.421, 18.391], [2.223, 9.76, 23.771], [2.225, 0.63, 22.298], [0.476, 6.993, 22.008], [9.226, 0.63, 22.296], [5.725, 2.069, 23.822], [5.725, 4.511, 23.773], [9.251, 8.333, 19.996], [9.2, 5.59, 20.195], [7.475, 3.214, 23.398], [3.976, 1.743, 22.008], [9.224, 0.38, 20.091], [3.975, 6.991, 22.011], [7.473, 4.466, 21.814], [2.222, 4.51, 23.774], [9.213, 1.471, 18.109], [9.226, 5.879, 22.298], [7.5, 9.515, 19.683], [5.818, 9.183, 16.796], [2.02, 1.874, 16.145], [3.935, 9.445, 19.71], [4.013, 4.168, 19.622], [9.225, 4.508, 23.771], [2.273, 0.36, 20.16], [2.423, 1.517, 17.929], [5.726, 9.76, 23.77], [0.482, 4.283, 19.742], [7.436, 4.45, 19.652], [3.976, 3.214, 23.398], [0.727, 9.855, 13.534], [5.753, 1.782, 13.018], [5.752, 0.977, 14.612], [5.928, 2.414, 15.647], [1.772, 9.518, 15.902], [0.453, 5.679, 18.314], [7.228, 0.13, 14.976], [5.898, 3.074, 20.186], [3.497, 5.758, 16.04], [2.07, 0.852, 14.199], [8.86, 2.35, 16.394], [2.135, 8.318, 19.995], [9.981, 7.199, 16.043], [0.227, 8.825, 16.312], [7.365, 3.228, 16.203], [5.882, 7.073, 17.966], [6.88, 3.266, 17.969], [7.49, 9.275, 16.105], [7.283, 0.712, 18.346], [4.764, 7.014, 15.939], [3.768, 5.363, 17.974], [5.903, 1.817, 18.918], [7.864, 8.393, 17.897]]}, "structure_after_r2SCAN": {"cell_angstrom": [10.5, 10.5, 29.0], "elements": "O O O O O Si O Si O O O O Si O Si O Si O Si O O O O Si O Si Si Si O Si O O O Si O Si Si O Si Si O O Si O O Si O Si O O O O O O O Si Si O O O O Si O O O O O O Si O O Si O O O O Hf O Hf Hf Hf Hf O O O O O O O Hf O O O O O O Hf O Hf Hf O O O O O O Hf O O O O Hf O Hf O O O Hf O Hf O O O O Hf O O O O O Hf Hf Hf O O Hf Hf O O Hf O Hf Hf Hf O O Ge O O O O O Ge Y O O O Ge Ge Y O Ge O O O Ge O", "tags": "11101000101010011001111111101001000111111101001000110011101000000100001011211122222121222121112122121111212211212121222222112212221211111211211211111111111111111111111", "positions_angstrom": [[4.6, 1.865, 10.097], [2.549, 7.794, 9.901], [5.406, 5.787, 11.448], [7.817, 4.798, 7.943], [10.299, 3.894, 12.164], [1.522, 1.25, 6.192], [5.402, 3.393, 7.686], [4.64, 0.647, 6.323], [6.257, 9.654, 12.669], [2.52, 8.545, 5.372], [3.978, 4.596, 9.722], [1.077, 5.396, 6.673], [4.432, 0.425, 9.353], [9.558, 6.74, 7.904], [8.636, 4.002, 6.786], [9.397, 0.89, 9.006], [2.643, 7.567, 11.503], [3.071, 0.876, 6.078], [10.462, 2.067, 8.545], [3.875, 8.462, 12.138], [7.89, 8.423, 14.99], [7.403, 6.547, 9.709], [4.004, 0.63, 12.222], [9.453, 5.131, 11.64], [9.362, 1.582, 11.53], [0.282, 9.313, 12.432], [4.84, 9.724, 11.861], [1.106, 8.886, 6.089], [7.826, 4.926, 11.774], [4.436, 5.568, 5.691], [0.708, 10.421, 5.629], [0.544, 2.727, 9.892], [4.964, 9.688, 5.689], [10.241, 6.297, 6.484], [1.336, 2.779, 5.586], [7.678, 9.036, 12.117], [4.039, 4.951, 11.302], [8.031, 9.864, 10.768], [4.708, 2.079, 11.694], [9.314, 0.328, 10.514], [2.853, 5.975, 11.712], [9.658, 5.306, 10.022], [2.011, 4.146, 6.219], [10.641, 9.963, 10.958], [1.316, 8.785, 7.716], [4.153, 4.334, 8.171], [1.471, 1.933, 12.28], [5.995, 3.208, 6.162], [0.04, 7.7, 5.706], [4.352, 5.691, 7.312], [9.843, 6.362, 12.59], [4.813, 0.842, 14.656], [7.597, 3.036, 6.056], [9.241, 5.176, 5.817], [2.953, 10.281, 9.202], [0.236, 2.502, 11.496], [6.934, 6.155, 11.222], [9.753, 3.099, 7.528], [7.305, 7.462, 12.119], [5.626, 4.54, 5.297], [3.855, 8.33, 7.611], [4.02, 8.399, 5.981], [4.667, 7.1, 5.245], [5.421, 1.825, 5.557], [1.115, 1.322, 7.737], [5.219, 9.843, 10.287], [2.792, 3.655, 7.572], [5.012, 0.698, 7.907], [2.661, 8.774, 8.633], [3.067, 4.83, 5.177], [4.003, 3.494, 12.06], [8.626, 5.834, 8.872], [2.91, 7.751, 15.923], [6.224, 1.185, 19.567], [2.874, 2.839, 23.278], [4.227, 11.118, 17.445], [2.787, 7.606, 17.972], [8.374, 6.518, 17.601], [8.123, 9.236, 22.851], [2.872, 6.65, 21.756], [1.123, 9.238, 22.854], [1.123, 3.986, 22.853], [8.123, 7.763, 21.463], [9.191, 8.929, 12.852], [1.122, 10.488, 21.269], [4.08, 5.293, 14.39], [1.124, 2.515, 21.464], [6.374, 8.091, 23.277], [1.124, 5.238, 21.271], [9.959, 7.722, 17.985], [9.871, 10.53, 23.224], [8.265, 5.475, 14.99], [2.962, 6.292, 19.622], [9.851, 10.657, 16.028], [9.872, 2.839, 23.277], [1.165, 1.372, 17.739], [4.624, 9.236, 22.854], [8.122, 2.514, 21.463], [4.446, 9.681, 15.9], [6.372, 6.65, 21.755], [1.102, 9.065, 17.492], [9.981, 3.885, 18.683], [6.325, 6.305, 19.412], [1.309, 8.078, 12.25], [2.872, 8.09, 23.28], [2.684, 3.907, 18.761], [6.372, 1.401, 21.753], [9.873, 8.089, 23.279], [6.467, 9.177, 19.304], [4.515, 8.692, 17.767], [4.621, 5.236, 21.272], [1.152, 10.388, 19.192], [8.122, 10.487, 21.267], [9.138, 7.081, 14.309], [4.621, 10.486, 21.27], [4.945, 3.173, 17.896], [2.87, 10.531, 23.228], [2.872, 1.401, 21.754], [1.123, 7.764, 21.464], [9.873, 1.402, 21.752], [6.373, 2.84, 23.278], [6.372, 5.282, 23.23], [9.916, 9.086, 19.483], [9.849, 6.346, 19.659], [8.123, 3.986, 22.854], [4.623, 2.514, 21.464], [9.847, 1.138, 19.552], [4.622, 7.763, 21.467], [8.12, 5.237, 21.27], [2.87, 5.281, 23.23], [9.862, 2.178, 17.559], [9.873, 6.65, 21.754], [8.113, 10.278, 19.173], [6.42, 10.027, 16.446], [2.557, 2.692, 15.764], [4.576, 10.157, 19.203], [4.666, 4.954, 19.074], [9.872, 5.28, 23.227], [2.907, 1.122, 19.638], [3.055, 2.264, 17.539], [6.373, 10.532, 23.227], [1.101, 5.027, 19.203], [8.099, 5.183, 19.092], [4.623, 3.986, 22.855], [0.773, 10.128, 13.745], [6.157, 2.03, 12.43], [6.343, 1.592, 14.155], [6.592, 3.116, 14.997], [2.425, 10.267, 15.554], [1.081, 6.402, 17.775], [7.801, 0.678, 14.404], [6.574, 3.825, 19.671], [4.149, 6.515, 15.484], [2.504, 1.444, 14.051], [9.474, 3.066, 15.846], [2.747, 9.064, 19.444], [10.487, 7.911, 15.543], [0.779, 9.557, 15.637], [7.975, 3.926, 15.674], [6.545, 7.812, 17.408], [7.456, 4.012, 17.408], [8.076, 10.009, 15.737], [7.922, 1.475, 17.816], [5.367, 7.823, 15.434], [4.377, 6.078, 17.393], [6.546, 2.575, 18.398], [8.473, 9.137, 17.465]]}, "run_times": ["melt and quench of 2 cells with the learned potential PET-MAD, 64 runs (167 atoms): 2,322 to 6,673 s each on 4 vCPUs (AMD EPYC, Intel Xeon).", "r²SCAN relaxation, 127 runs (167 atoms): 107 to 737 s each on 16 vCPUs (AMD EPYC, Intel Xeon).", "HSE06 single point, 4 runs (167 atoms): 471 to 529 s each on 16 vCPUs (AMD EPYC)."]}